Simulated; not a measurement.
{"formula": "RbSH·H2O", "space_group": "Cmc2_1", "property": "orbital make-up of the electronic states", "method": {"name": "r²SCAN+rVV10, with Löwdin's projections of the states", "program": "our DFT code", "known_error": "In our tests on 61 crystals, our DFT code and VASP agreed within 0.05 eV on a centre and 1 point on a share nine times in ten, but another choice of orbitals often changes a share by 10 to 60% of itself, and typically moves a centre by 0.1 eV, or by 0.3 for an early metal's d and 0.7 for a metal's p."}, "notes": ["Our DFT code projects the states on free atoms' orbitals, made orthogonal by Löwdin's method, and our own script averages over energy, so counts and shares are approximate.", "A shell's centre is the mean energy of the middle 80% of its filled states, over all its element's atoms, and its marks are the means around their 10% and 90% points. Its count includes its share of the bonds, so a formally empty shell has one too.", "Energies are from the valence-band top, and states are counted down to −12 eV, or −17 for Rb 4p. A shell may have gaps between its marks, so its centre is a mean and needn't be a level. Weight in a distant band can pull a mark far out, and the centre too.", "The shares of the highest filled and the lowest empty state are means over any states that are degenerate with them. Those within 0.3 eV can differ, since a flatter band nearby can outweigh that state.", "These states are calculated without spin–orbit coupling, which would split Rb 4p.", "The remaining notes are on the crystal's structure and ground state.", "The gap in r²SCAN+rVV10 is typically 20 to 30% too narrow, by our tests."], "caution": "Some of these results are doubtful; see the notes after them.", "values": {"filled_shells": {"Rb 4p": {"electrons_per_atom": 6.0, "centre_eV": -9.73, "lower_mark_eV": -9.8, "upper_mark_eV": -9.7}, "O 2p": {"electrons_per_atom": 5.1, "centre_eV": -4.2, "lower_mark_eV": -7.5, "upper_mark_eV": -1.9}, "H 1s": {"electrons_per_atom": 0.5, "centre_eV": -6.43, "lower_mark_eV": -11.5, "upper_mark_eV": -2.7}, "S 3p": {"electrons_per_atom": 4.9, "centre_eV": -1.02, "lower_mark_eV": -4.3, "upper_mark_eV": -0.2}}, "shares_within_0.3_eV_of_the_valence_band_top_percent": {"S 3p": 91, "O 2p": 5, "H 1s": 1, "the rest": 3}, "shares_within_0.3_eV_of_the_conduction_band_bottom_percent": {"H 1s": 7, "S 3p": 2, "O 2p": 1, "the rest": 90}, "shares_of_the_highest_filled_state_percent": {"S 3p": 93, "O 2p": 5, "H 1s": 1, "the rest": 1}, "shares_of_the_lowest_empty_state_percent": {"H 1s": 6, "S 3p": 1, "the rest": 93}}, "structure": {"cell": {"a": 4.852, "b": 11.721, "c": 6.735}, "sites": [["Rb", "4a", 0, 0.1498, 0], ["O", "4a", 0, 0.1925, 0.4404], ["H", "4a", 0, 0.4294, 0.2984], ["H", "8b", 0.158, 0.1471, 0.4893], ["S", "4a", 0, 0.45, 0.1021]], "relaxed_in": "r²SCAN+rVV10", "starting_structure": "a calculated one, made by putting other elements into a structure from the Materials Project or the Crystallography Open Database and relaxing it with the learned potential PET-OMat"}, "ground_state": {"method": "r²SCAN+rVV10", "program": "our DFT code", "energy_above_hull_meV_per_atom": 14, "magnetic_order": "none"}, "notes_on_the_results": {"notes": ["What a shell has below the lowest energy that is counted, as in the 2s bands of N, O and F, is left out, so its count can be short. That limit may run through a band here, so the marks and centres of H 1s may depend on it.", "The highest energy at which Rb 4p holds most of the states is −9.59 eV, and the next band begins 2.00 eV above that.", "The rest of the states lies in shells that aren't named, such as most elements' outer s, or in no orbital, as between the atoms. At the conduction-band bottom it is so large that the named shells are a poor description. Most metals' empty p shells aren't projected on, so their neighbours' counts and shares take in part of that weight.", "The remaining notes are on the crystal's structure and ground state.", "The crystal's relaxation moved far from the starting structure."]}, "run_times": {"this_property": ["Our DFT code, r²SCAN+rVV10 single point with density of states (12 atoms, 144 k-points, 1,521-point k-mesh for the density of states): 41 s on 16 vCPUs (Intel Xeon)."]}}